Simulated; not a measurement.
{"formula": "Ba3Al4O9", "space_group": "P-1", "property": "Seebeck coefficient against doping and temperature", "of": {"carriers": "electrons"}, "method": {"name": "Boltzmann equation at a constant relaxation time, on HSE06's bands with spin–orbit coupling, as our own script fitted them to its levels and r²SCAN's", "program": "The DFT code and BoltzTraP2 26.3.1", "known_error": "In our only tests with gaps over 1 eV in r²SCAN, on three oxides and TiCoSb, whose gaps reach 2.2 eV, it fell short of all 14 measured coefficients, typically by a third. Our checks add no k-points between the lines that a note describes, so a value can occasionally be off by several times what they show, above all where many bands cross near an edge, as in a supercell."}, "notes": ["Each mass is that of one parabolic band with as many electrons and the same conductivity or Seebeck coefficient.", "The values without an axis are for grains of all orientations side by side. In so low a symmetry the axes are the conductivity's principal ones, which are found anew at each doping and temperature.", "While one sign of carrier conducts, the coefficient depends on how the relaxation time changes with energy, and not on its length. The second set of values has scattering in proportion to the density of states, which in doped crystals missed measurements by more, nearly always falling short, and sometimes had the wrong sign.", "The highest power factor is sought among the dopings of 10¹⁷ to 10²¹ per cm³ that give the coefficient the carriers' own sign, and leave the Fermi level within 0.5 eV of the gap.", "Doping only moves the Fermi level in the static crystal's bands, which is crude at 10²¹ per cm³. Phonon drag and polarons are left out, and whether the crystal can be so doped or so heated isn't calculated.", "The remaining notes are on the crystal's structure and ground state.", "The gap in r²SCAN is typically 20 to 30% too narrow, by our tests."], "caution": "Some of these results are doubtful; see the notes after them.", "structure": {"cell": {"a": 6.934, "b": 8.154, "c": 9.764, "alpha": 85.05, "beta": 73.61, "gamma": 73.7}, "sites": [["Ba", "2i", 0.0485, 0.0545, 0.1945], ["Ba", "2i", 0.1764, 0.5607, 0.1523], ["Ba", "2i", 0.3032, 0.2176, 0.4627], ["Al", "2i", 0.2607, 0.7221, 0.433], ["Al", "2i", 0.3338, 0.5581, 0.7323], ["Al", "2i", 0.414, 0.1848, 0.8057], ["Al", "2i", 0.4339, 0.8225, 0.9112], ["O", "2i", 0.0386, 0.7902, 0.371], ["O", "2i", 0.2044, 0.6995, 0.6196], ["O", "2i", 0.2317, 0.382, 0.7913], ["O", "2i", 0.2809, 0.0292, 0.8796], ["O", "2i", 0.2953, 0.6813, 0.8825], ["O", "2i", 0.3101, 0.2308, 0.1939], ["O", "2i", 0.3985, 0.5183, 0.3546], ["O", "2i", 0.4162, 0.7982, 0.0947], ["O", "2i", 0.4236, 0.8656, 0.3731]], "relaxed_in": "r²SCAN", "starting_structure": "a guess, made by putting other elements into another crystal's structure, and relaxing or resizing it with learned potentials"}, "values": {"net_doping_per_cm3": [1e+18, 1e+19, 1e+20, 1e+21], "seebeck_coefficient_microvolt_per_K": {"300 K": [-390, -200, -60, null], "600 K": [-479, -284, -112, null], "900 K": [-531, -334, -152, null]}, "seebeck_coefficient_with_scattering_by_density_of_states_microvolt_per_K": {"300 K": [-345, -160, -36, null], "600 K": [-431, -237, -74, null], "900 K": [-480, -284, -106, null]}, "seebeck_coefficient_by_axis_microvolt_per_K": {"best conducting": {"300 K": [-390, -201, -61, null], "600 K": [-480, -285, -115, null], "900 K": [-536, -339, -159, null]}, "second": {"300 K": [-390, -200, -60, null], "600 K": [-479, -283, -112, null], "900 K": [-530, -333, -149, null]}, "third": {"300 K": [-389, -200, -59, null], "600 K": [-477, -282, -110, null], "900 K": [-528, -331, -148, null]}}, "conductivity_over_relaxation_time_1e18_per_ohm_m_s": {"300 K": [0.062, 0.62, 5.9, null], "600 K": [0.06, 0.6, 5.7, null], "900 K": [0.058, 0.58, 5.5, null]}, "conductivity_over_relaxation_time_by_axis_1e18_per_ohm_m_s": {"best conducting": {"300 K": [0.067, 0.67, 6.4, null], "600 K": [0.065, 0.65, 6.3, null], "900 K": [0.063, 0.63, 6.1, null]}, "second": {"300 K": [0.063, 0.62, 5.9, null], "600 K": [0.061, 0.61, 5.8, null], "900 K": [0.058, 0.58, 5.5, null]}, "third": {"300 K": [0.057, 0.57, 5.3, null], "600 K": [0.055, 0.55, 5.1, null], "900 K": [0.052, 0.52, 4.9, null]}}, "fermi_level_above_the_conduction_band_bottom_eV": {"300 K": [-0.05, 0.02, 0.17, null], "600 K": [-0.16, -0.03, 0.15, null], "900 K": [-0.29, -0.1, 0.13, null]}, "conductivity_mass_in_electron_masses": {"300 K": [0.45, 0.45, 0.48, null], "600 K": [0.47, 0.47, 0.49, null], "900 K": [0.49, 0.49, 0.51, null]}, "seebeck_mass_in_electron_masses": {"300 K": [0.45, 0.45, 0.44, null], "600 K": [0.45, 0.45, 0.45, null], "900 K": [0.45, 0.45, 0.45, null]}, "highest_power_factor_over_relaxation_time_1e10_W_per_m_K2_s": {"300 K": 2.8, "600 K": 7.4, "900 K": 13}, "doping_at_that_power_factor_per_cm3": {"300 K": 3e+19, "600 K": 7e+19, "900 K": 1e+20}, "seebeck_coefficient_at_that_power_factor_microvolt_per_K": {"300 K": -134, "600 K": -139, "900 K": -144}, "gap_of_these_bands_eV": 5.41}, "ground_state": {"method": "r²SCAN", "program": "dft", "energy_above_hull_meV_per_atom": 0, "magnetic_order": "none"}, "notes_on_the_results": {"notes": ["The bands are r²SCAN's, corrected by a fit to HSE06's own levels at 37 k-points. Near the edges the fit misses a point that is left out of it by about 2 meV, on average.", "The bands have a gap of 5.41 eV, against a gap of 4.42 eV in r²SCAN with spin–orbit coupling.", "Within 0.3 eV of their bottom, the conduction bands have minima at Γ (one valley).", "The sums count the calculated bands' states within 1.2 eV of the band edges, with BoltzTraP2's limit on the Fermi function's argument (fd._FD_XMAX) set to 60. For the second set, our script finds the mean squared velocity at each energy in bins of 0.005 meV, on up to eight randomly shifted k-meshes.", "BoltzTraP2 interpolated the bands from 506 k-points that symmetry leaves distinct, and misses further points near the edges by about 2 meV. The crystal's lattice planes lie up to 9.4 Å apart, so each k-point near a band edge was put on a line of 12 across the zone, at right angles to those planes. As a check, the sums were repeated with lines of half as many, and with a Fourier series that is smoother from one line to the next, each time with other random shifts. That changes the given tables of Seebeck coefficients and conductivities by 1% or less, with a coefficient's size taken as at least 86 μV/K and at most 500.", "A null Seebeck coefficient at one doping is where the Fermi level would lie over 0.5 eV beyond the gap, which wasn't calculated."]}, "run_times": {"this_property": ["r²SCAN+SOC single point with band energies, 7 runs (32 atoms, 24 k-points): from 22 s (bands at 4 k-points) to 68 s (bands at 46 k-points) on 16 vCPUs (AMD EPYC), summing to 4.9 min.", "Gaussian-process model of a hybrid's correction to the bands, 3 runs: 1 to 2 s each on 4 vCPUs, summing to 4 s.", "HSE06+SOC single point with band energies, 5 runs (32 atoms, 12 k-points, bands at 6 k-points, light settings): 85 s to 1.7 min each on 32 vCPUs (AMD EPYC), summing to 7.7 min.", "r²SCAN+SOC single point with band energies, 5 runs (32 atoms, 24 k-points): from 3.4 min (bands at 79 k-points) to 7.8 min (bands at 78 k-points) on 16 vCPUs (Intel Xeon), summing to 23 min.", "BoltzTraP2, band interpolation and Boltzmann transport, 3 runs (32 atoms, 23 bands): from 29 s to 33 s (both of those: 506 irreducible k-points) on 4 vCPUs (AMD EPYC), summing to 93 s.", "BoltzTraP2, band interpolation and search for valleys (32 atoms, 23 bands, 121 irreducible k-points): 5 s on 4 vCPUs (AMD EPYC).", "Together these used 12 vCPU-hours."]}}